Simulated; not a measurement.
{"series": "Exchange of hydroxide, oxide or water for H₃PO₄, to give M(IV) with 1 × phosphate, at a net charge of −2", "what_changes": "the element M", "about": "These values are gathered from the members' own records, and the series may have further members that aren't given here. A pair of members is compared in the methods that have both. The methods disagree on it if two put it in opposite orders, each by more than any stated margin, and it's otherwise too close to tell if one is within that margin. Signs are counted likewise. A percentage is null where the mean size is within the margin. Agreement between methods doesn't show that they're right.", "quantities": [{"quantity": "log₁₀ K of exchange, with 12 outer waters", "methods_and_checks": ["Single points in def2-TZVPD and SMD water, with any CCSD(T) in a local approximation (DLPNO) and near its basis limit, on B3LYP-D4's structures and vibrations of the lowest forms that a learned potential proposed, at 25 °C. Any CCSD(T) has ωB97M-V's outer waters. All methods share their arrangements, which scatter by about 6 kJ/mol a solute, so small differences between members may be chance. We found too few measured constants of this sort to check it. As a rough guide, this is the check of our binding constants. Against 553 binding constants that were measured, or follow from measured constants, ωB97M-V's values with 12 outer waters were 2.5 powers of ten off on average (50% of their mean size), with a mean error of +1.8.", {"for": ["Ti"], "about": "The local approximation can err more for a metal's oxo ions than for other species. On seven such reactions it was within 0.04 eV of canonical CCSD(T) for four, and off by 1.0, 2.2 and 2.3 powers of ten for the rest, the last being for HMnO₄'s pKa with no outer waters, which it puts at −2.0 against the canonical −4.3 (about 50% off)."}], "members": [{"member": "Ti", "note": "[TiO(OH)₄]²⁻ + H₃PO₄ ⇌ [Ti(PO₄)(OH)₃(H₂O)]²⁻ + H₂O.", "ωB97M-V": 12.0, "PBE0-D3(BJ)": 11.3, "r²SCAN-D4": 10.3}, {"member": "Ge", "note": "[Ge(OH)₆]²⁻ + H₃PO₄ ⇌ [Ge(HPO₄)(OH)₄]²⁻ + 2 H₂O.", "ωB97M-V": 9.4, "PBE0-D3(BJ)": 9.2, "r²SCAN-D4": 5.3, "CCSD(T)": 12.9}, {"member": "Sn", "note": "[Sn(OH)₆]²⁻ + H₃PO₄ ⇌ [Sn(HPO₄)(OH)₄(H₂O)]²⁻ + H₂O.", "ωB97M-V": 10.6, "PBE0-D3(BJ)": 10.0, "r²SCAN-D4": 8.6, "CCSD(T)": 10.7}, {"member": "Hf", "note": "[Hf(OH)₆]²⁻ + H₃PO₄ ⇌ [Hf(HPO₄)(OH)₄(H₂O)]²⁻ + H₂O. Its record lists a doubt.", "ωB97M-V": 14.1, "PBE0-D3(BJ)": 12.8, "r²SCAN-D4": 11.3, "CCSD(T)": 14.4}]}, {"quantity": "log₁₀ K of exchange, with no outer waters", "methods_and_checks": ["Single points in def2-TZVPD and SMD water, with any CCSD(T) in a local approximation (DLPNO) and near its basis limit, on B3LYP-D4's structures and vibrations of the lowest forms that a learned potential proposed, at 25 °C. Each species' form was chosen by ωB97M-V, allowing for outer waters, and so needn't be its lowest without them, or in another method. We found too few measured constants of this sort to check it. As a rough guide, this is the check of our binding constants. Against 553 binding constants that were measured, or follow from measured constants, ωB97M-V's values with no outer waters were 9.3 powers of ten off on average (185% of their mean size), with a mean error of +9.3.", {"for": ["Ti"], "about": "The local approximation can err more for a metal's oxo ions than for other species. On seven such reactions it was within 0.04 eV of canonical CCSD(T) for four, and off by 1.0, 2.2 and 2.3 powers of ten for the rest, the last being for HMnO₄'s pKa with no outer waters, which it puts at −2.0 against the canonical −4.3 (about 50% off)."}], "members": [{"member": "Ti", "note": "[TiO(OH)₄]²⁻ + H₃PO₄ ⇌ [Ti(PO₄)(OH)₃(H₂O)]²⁻ + H₂O.", "ωB97M-V": 21.6, "PBE0-D3(BJ)": 22.4, "r²SCAN-D4": 23.1, "LC-ωPBE-D3(BJ)": 22.1}, {"member": "Ge", "note": "[Ge(OH)₆]²⁻ + H₃PO₄ ⇌ [Ge(HPO₄)(OH)₄]²⁻ + 2 H₂O.", "ωB97M-V": 23.2, "PBE0-D3(BJ)": 24.6, "r²SCAN-D4": 22.8, "LC-ωPBE-D3(BJ)": 25.0, "CCSD(T)": 26.6}, {"member": "Sn", "note": "[Sn(OH)₆]²⁻ + H₃PO₄ ⇌ [Sn(HPO₄)(OH)₄(H₂O)]²⁻ + H₂O.", "ωB97M-V": 17.5, "PBE0-D3(BJ)": 18.8, "r²SCAN-D4": 18.4, "LC-ωPBE-D3(BJ)": 18.6, "CCSD(T)": 17.6}, {"member": "Hf", "note": "[Hf(OH)₆]²⁻ + H₃PO₄ ⇌ [Hf(HPO₄)(OH)₄(H₂O)]²⁻ + H₂O. Its record lists a doubt.", "ωB97M-V": 21.7, "PBE0-D3(BJ)": 23.4, "r²SCAN-D4": 23.0, "LC-ωPBE-D3(BJ)": 22.8, "CCSD(T)": 22.1}]}, {"quantity": "the product's shortest bond from the centre to that ligand, in Å", "methods_and_checks": ["B3LYP-D4 in C-PCM water, with no outer waters. Each species' form was chosen by ωB97M-V, allowing for outer waters, and so needn't be its lowest without them, or in another method."], "members": [{"member": "Ti", "note": "In [Ti(PO₄)(OH)₃(H₂O)]²⁻.", "B3LYP-D4": 1.99}, {"member": "Ge", "note": "In [Ge(HPO₄)(OH)₄]²⁻.", "B3LYP-D4": 1.953}, {"member": "Sn", "note": "In [Sn(HPO₄)(OH)₄(H₂O)]²⁻.", "B3LYP-D4": 2.112}, {"member": "Hf", "note": "In [Hf(HPO₄)(OH)₄(H₂O)]²⁻.", "B3LYP-D4": 2.139}]}]}